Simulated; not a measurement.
{"series": "A molecule breaks one of a surface atom's bonds (the etchant: HF; the surface: β-Si₃N₄(0001) with 6.0 NH₂ and 6.0 NH per nm²; the site: 1; the bond: to *NH (a back bond); the atom's end groups: F; the atom's bonds to the solid: 3; the reacting element: Ti)", "what_changes": "the proton's relay", "about": "These values are gathered from the members' own records, and the series may have further members that aren't given here. A pair of members is compared in the methods that have both. The methods disagree on it if two put it in opposite orders, each by more than any stated margin, and it's otherwise too close to tell if one is within that margin. Signs are counted likewise. A percentage is null where the mean size is within the margin. Agreement between methods doesn't show that they're right.", "quantities": [{"quantity": "the barrier from the lowest earlier minimum on the surface to the saddle, in eV", "methods_and_checks": [{"for": ["H₂O"], "about": "Plane-wave PAW DFT on slabs in VASP 6.6.1, with no zero-point terms. A learned potential proposed the structures, r²SCAN+rVV10 converged them, and any other method is a single point on those. Where 17 saddles from the same search were set against experiments, mostly for small molecules on silicon and metals, r²SCAN+rVV10's energy from the gas was off by 0.38 eV on average (70% of their mean size), and too low in 16. Against seven measured activation energies of eliminations from silanes, halodisilanes and germanes in the gas, r²SCAN+rVV10 with zero-point terms was off by 0.18 eV on average (8%), and missed our mark on the changes between like reactions (0.28 eV off, or about 100% of their mean size). On those molecules ωB97M-V (7%) and CCSD(T) (5%) met our marks. The highest step of one atom's removal didn't predict the measured activation energies of eight whole etches of Si and SiO₂, and missed our mark. Three of those, all by halogens or their atoms, had a stage for which no path to a stable product was found, and the other five were off by 0.8 eV on average (about 80%). These checks, and any counts of repeated searches, are from calculations in our DFT code, another code. The quickest 26 of 28 steps that were searched afresh in both codes had the same sort of outcome, though in one a search found only a part of the path. Their r²SCAN+rVV10 barriers and other energies differed by a mean 0.018 eV (under 2%), and by at most 0.05 eV but for two reaction energies (0.13 and 0.28 eV), whose searches probably found different products. The other 2 weren't compared. RPBE has no dispersion term, so can put a state that dispersion binds, as it does a large adsorbed molecule, far too high. The methods' agreement is therefore also counted without it."}, {"for": ["none"], "about": "Plane-wave PAW DFT on slabs in VASP 6.6.1, with no zero-point terms. A learned potential proposed the structures, r²SCAN+rVV10 converged them, and any other method is a single point on those. Where 17 saddles from the same search were set against experiments, mostly for small molecules on silicon and metals, r²SCAN+rVV10's energy from the gas was off by 0.38 eV on average (70% of their mean size), and too low in 16. Against seven measured activation energies of eliminations from silanes, halodisilanes and germanes in the gas, r²SCAN+rVV10 with zero-point terms was off by 0.18 eV on average (8%), and missed our mark on the changes between like reactions (0.28 eV off, or about 100% of their mean size). On those molecules ωB97M-V (7%) and CCSD(T) (5%) met our marks. The highest step of one atom's removal didn't predict the measured activation energies of eight whole etches of Si and SiO₂, and missed our mark. Three of those, all by halogens or their atoms, had a stage for which no path to a stable product was found, and the other five were off by 0.8 eV on average (about 80%). These checks, and any counts of repeated searches, are from calculations in our DFT code, another code. The quickest 26 of 28 steps that were searched afresh in both codes had the same sort of outcome, though in one a search found only a part of the path. Their r²SCAN+rVV10 barriers and other energies differed by a mean 0.018 eV (under 2%), and by at most 0.05 eV but for two reaction energies (0.13 and 0.28 eV), whose searches probably found different products. The other 2 weren't compared. RPBE has no dispersion term, so can put a state that dispersion binds, as it does a large adsorbed molecule, far too high. The methods' agreement is therefore also counted without it. A value “on a cluster” is a hybrid's on the slab, corrected to the named method on a cluster that is cut from it, and so isn't independent of that hybrid's."}], "members": [{"member": "H₂O", "note": "Its own record lists a doubt. The bond may stay as a dative one, so this is an addition across it. A proton is held on the way by the surface's own N, so the surface helps this path as a base or a relay would. ", "r²SCAN+rVV10": 0.74, "HSE06-D3(BJ)": 0.94, "rev-vdW-DF2": 0.84, "RPBE": 1.44}, {"member": "none", "note": "Its own record lists a doubt. The bond may stay as a dative one, so this is an addition across it.", "r²SCAN+rVV10": 0.65, "CCSD(T) on a cluster": 0.74, "HSE06-D3(BJ)": 0.72, "rev-vdW-DF2": 0.69, "RPBE": 0.81, "ωB97M-V on a cluster": 0.74}], "agreement": {"margin": 0.03, "all methods but RPBE and CCSD(T) on a cluster and ωB97M-V on a cluster": {"on_each_member's_sign": {"agree": 2, "disagree": 0}, "on_each_pair's_order": {"agree": 1, "disagree": 0}}, "all methods": {"on_each_member's_sign": {"agree": 2, "disagree": 0}, "on_each_pair's_order": {"agree": 1, "disagree": 0}}, "HSE06-D3(BJ) against r²SCAN+rVV10": {"on_each_member's_sign": {"agree": 2, "disagree": 0}, "on_each_pair's_order": {"agree": 1, "disagree": 0}, "mean_difference": 0.135, "mean_absolute_difference_as_percent_of_the_mean_size": 19.4, "mean_absolute_difference_in_changes_between_members_as_percent_of_their_mean_size": 144.4}, "rev-vdW-DF2 against r²SCAN+rVV10": {"on_each_member's_sign": {"agree": 2, "disagree": 0}, "on_each_pair's_order": {"agree": 1, "disagree": 0}, "mean_difference": 0.07, "mean_absolute_difference_as_percent_of_the_mean_size": 10.1, "mean_absolute_difference_in_changes_between_members_as_percent_of_their_mean_size": 66.7}, "RPBE against r²SCAN+rVV10": {"on_each_member's_sign": {"agree": 2, "disagree": 0}, "on_each_pair's_order": {"agree": 1, "disagree": 0}, "mean_difference": 0.43, "mean_absolute_difference_as_percent_of_the_mean_size": 61.9, "mean_absolute_difference_in_changes_between_members_as_percent_of_their_mean_size": 600.0}}}, {"quantity": "the largest rise on the whole way from the reactants to the products, any desorption included, in eV", "methods_and_checks": [{"for": ["H₂O"], "about": "Plane-wave PAW DFT on slabs in VASP 6.6.1, with no zero-point terms. A learned potential proposed the structures, r²SCAN+rVV10 converged them, and any other method is a single point on those. Where 17 saddles from the same search were set against experiments, mostly for small molecules on silicon and metals, r²SCAN+rVV10's energy from the gas was off by 0.38 eV on average (70% of their mean size), and too low in 16. Against seven measured activation energies of eliminations from silanes, halodisilanes and germanes in the gas, r²SCAN+rVV10 with zero-point terms was off by 0.18 eV on average (8%), and missed our mark on the changes between like reactions (0.28 eV off, or about 100% of their mean size). On those molecules ωB97M-V (7%) and CCSD(T) (5%) met our marks. The highest step of one atom's removal didn't predict the measured activation energies of eight whole etches of Si and SiO₂, and missed our mark. Three of those, all by halogens or their atoms, had a stage for which no path to a stable product was found, and the other five were off by 0.8 eV on average (about 80%). These checks, and any counts of repeated searches, are from calculations in our DFT code, another code. The quickest 26 of 28 steps that were searched afresh in both codes had the same sort of outcome, though in one a search found only a part of the path. Their r²SCAN+rVV10 barriers and other energies differed by a mean 0.018 eV (under 2%), and by at most 0.05 eV but for two reaction energies (0.13 and 0.28 eV), whose searches probably found different products. The other 2 weren't compared. RPBE has no dispersion term, so can put a state that dispersion binds, as it does a large adsorbed molecule, far too high. The methods' agreement is therefore also counted without it."}, {"for": ["none"], "about": "Plane-wave PAW DFT on slabs in VASP 6.6.1, with no zero-point terms. A learned potential proposed the structures, r²SCAN+rVV10 converged them, and any other method is a single point on those. Where 17 saddles from the same search were set against experiments, mostly for small molecules on silicon and metals, r²SCAN+rVV10's energy from the gas was off by 0.38 eV on average (70% of their mean size), and too low in 16. Against seven measured activation energies of eliminations from silanes, halodisilanes and germanes in the gas, r²SCAN+rVV10 with zero-point terms was off by 0.18 eV on average (8%), and missed our mark on the changes between like reactions (0.28 eV off, or about 100% of their mean size). On those molecules ωB97M-V (7%) and CCSD(T) (5%) met our marks. The highest step of one atom's removal didn't predict the measured activation energies of eight whole etches of Si and SiO₂, and missed our mark. Three of those, all by halogens or their atoms, had a stage for which no path to a stable product was found, and the other five were off by 0.8 eV on average (about 80%). These checks, and any counts of repeated searches, are from calculations in our DFT code, another code. The quickest 26 of 28 steps that were searched afresh in both codes had the same sort of outcome, though in one a search found only a part of the path. Their r²SCAN+rVV10 barriers and other energies differed by a mean 0.018 eV (under 2%), and by at most 0.05 eV but for two reaction energies (0.13 and 0.28 eV), whose searches probably found different products. The other 2 weren't compared. RPBE has no dispersion term, so can put a state that dispersion binds, as it does a large adsorbed molecule, far too high. The methods' agreement is therefore also counted without it. A value “on a cluster” is a hybrid's on the slab, corrected to the named method on a cluster that is cut from it, and so isn't independent of that hybrid's."}], "members": [{"member": "H₂O", "note": "Its own record lists a doubt. The bond may stay as a dative one, so this is an addition across it. A proton is held on the way by the surface's own N, so the surface helps this path as a base or a relay would. ", "r²SCAN+rVV10": 0.74, "HSE06-D3(BJ)": 0.94, "rev-vdW-DF2": 0.84, "RPBE": 1.44}, {"member": "none", "note": "Its own record lists a doubt. The bond may stay as a dative one, so this is an addition across it.", "r²SCAN+rVV10": 0.65, "CCSD(T) on a cluster": 0.74, "HSE06-D3(BJ)": 0.72, "rev-vdW-DF2": 0.69, "RPBE": 0.81, "ωB97M-V on a cluster": 0.74}], "agreement": {"margin": 0.03, "all methods but RPBE and CCSD(T) on a cluster and ωB97M-V on a cluster": {"on_each_member's_sign": {"agree": 2, "disagree": 0}, "on_each_pair's_order": {"agree": 1, "disagree": 0}}, "all methods": {"on_each_member's_sign": {"agree": 2, "disagree": 0}, "on_each_pair's_order": {"agree": 1, "disagree": 0}}, "HSE06-D3(BJ) against r²SCAN+rVV10": {"on_each_member's_sign": {"agree": 2, "disagree": 0}, "on_each_pair's_order": {"agree": 1, "disagree": 0}, "mean_difference": 0.135, "mean_absolute_difference_as_percent_of_the_mean_size": 19.4, "mean_absolute_difference_in_changes_between_members_as_percent_of_their_mean_size": 144.4}, "rev-vdW-DF2 against r²SCAN+rVV10": {"on_each_member's_sign": {"agree": 2, "disagree": 0}, "on_each_pair's_order": {"agree": 1, "disagree": 0}, "mean_difference": 0.07, "mean_absolute_difference_as_percent_of_the_mean_size": 10.1, "mean_absolute_difference_in_changes_between_members_as_percent_of_their_mean_size": 66.7}, "RPBE against r²SCAN+rVV10": {"on_each_member's_sign": {"agree": 2, "disagree": 0}, "on_each_pair's_order": {"agree": 1, "disagree": 0}, "mean_difference": 0.43, "mean_absolute_difference_as_percent_of_the_mean_size": 61.9, "mean_absolute_difference_in_changes_between_members_as_percent_of_their_mean_size": 600.0}}}, {"quantity": "the saddle's energy from the gas, in eV", "methods_and_checks": [{"for": ["H₂O"], "about": "Plane-wave PAW DFT on slabs in VASP 6.6.1, with no zero-point terms. A learned potential proposed the structures, r²SCAN+rVV10 converged them, and any other method is a single point on those. Where 17 saddles from the same search were set against experiments, mostly for small molecules on silicon and metals, r²SCAN+rVV10's energy from the gas was off by 0.38 eV on average (70% of their mean size), and too low in 16. Against seven measured activation energies of eliminations from silanes, halodisilanes and germanes in the gas, r²SCAN+rVV10 with zero-point terms was off by 0.18 eV on average (8%), and missed our mark on the changes between like reactions (0.28 eV off, or about 100% of their mean size). On those molecules ωB97M-V (7%) and CCSD(T) (5%) met our marks. The highest step of one atom's removal didn't predict the measured activation energies of eight whole etches of Si and SiO₂, and missed our mark. Three of those, all by halogens or their atoms, had a stage for which no path to a stable product was found, and the other five were off by 0.8 eV on average (about 80%). These checks, and any counts of repeated searches, are from calculations in our DFT code, another code. The quickest 26 of 28 steps that were searched afresh in both codes had the same sort of outcome, though in one a search found only a part of the path. Their r²SCAN+rVV10 barriers and other energies differed by a mean 0.018 eV (under 2%), and by at most 0.05 eV but for two reaction energies (0.13 and 0.28 eV), whose searches probably found different products. The other 2 weren't compared. RPBE has no dispersion term, so can put a state that dispersion binds, as it does a large adsorbed molecule, far too high. The methods' agreement is therefore also counted without it."}, {"for": ["none"], "about": "Plane-wave PAW DFT on slabs in VASP 6.6.1, with no zero-point terms. A learned potential proposed the structures, r²SCAN+rVV10 converged them, and any other method is a single point on those. Where 17 saddles from the same search were set against experiments, mostly for small molecules on silicon and metals, r²SCAN+rVV10's energy from the gas was off by 0.38 eV on average (70% of their mean size), and too low in 16. Against seven measured activation energies of eliminations from silanes, halodisilanes and germanes in the gas, r²SCAN+rVV10 with zero-point terms was off by 0.18 eV on average (8%), and missed our mark on the changes between like reactions (0.28 eV off, or about 100% of their mean size). On those molecules ωB97M-V (7%) and CCSD(T) (5%) met our marks. The highest step of one atom's removal didn't predict the measured activation energies of eight whole etches of Si and SiO₂, and missed our mark. Three of those, all by halogens or their atoms, had a stage for which no path to a stable product was found, and the other five were off by 0.8 eV on average (about 80%). These checks, and any counts of repeated searches, are from calculations in our DFT code, another code. The quickest 26 of 28 steps that were searched afresh in both codes had the same sort of outcome, though in one a search found only a part of the path. Their r²SCAN+rVV10 barriers and other energies differed by a mean 0.018 eV (under 2%), and by at most 0.05 eV but for two reaction energies (0.13 and 0.28 eV), whose searches probably found different products. The other 2 weren't compared. RPBE has no dispersion term, so can put a state that dispersion binds, as it does a large adsorbed molecule, far too high. The methods' agreement is therefore also counted without it. A value “on a cluster” is a hybrid's on the slab, corrected to the named method on a cluster that is cut from it, and so isn't independent of that hybrid's."}], "members": [{"member": "H₂O", "note": "Its own record lists a doubt. The bond may stay as a dative one, so this is an addition across it. A proton is held on the way by the surface's own N, so the surface helps this path as a base or a relay would. ", "r²SCAN+rVV10": -0.79, "HSE06-D3(BJ)": -0.45, "rev-vdW-DF2": -0.54, "RPBE": 0.76}, {"member": "none", "note": "Its own record lists a doubt. The bond may stay as a dative one, so this is an addition across it.", "r²SCAN+rVV10": -0.11, "CCSD(T) on a cluster": 0.06, "HSE06-D3(BJ)": 0.03, "rev-vdW-DF2": 0.0, "RPBE": 0.4, "ωB97M-V on a cluster": 0.04}], "agreement": {"margin": 0.03, "all methods but RPBE and CCSD(T) on a cluster and ωB97M-V on a cluster": {"on_each_member's_sign": {"agree": 1, "disagree": 0, "too_close_to_tell": 1}, "on_each_pair's_order": {"agree": 1, "disagree": 0}}, "all methods": {"on_each_member's_sign": {"agree": 0, "disagree": 2}, "on_each_pair's_order": {"agree": 0, "disagree": 1}}, "HSE06-D3(BJ) against r²SCAN+rVV10": {"on_each_member's_sign": {"agree": 1, "disagree": 0, "too_close_to_tell": 1}, "on_each_pair's_order": {"agree": 1, "disagree": 0}, "mean_difference": 0.24, "mean_absolute_difference_as_percent_of_the_mean_size": 53.3, "mean_absolute_difference_in_changes_between_members_as_percent_of_their_mean_size": 29.4}, "rev-vdW-DF2 against r²SCAN+rVV10": {"on_each_member's_sign": {"agree": 1, "disagree": 0, "too_close_to_tell": 1}, "on_each_pair's_order": {"agree": 1, "disagree": 0}, "mean_difference": 0.18, "mean_absolute_difference_as_percent_of_the_mean_size": 40.0, "mean_absolute_difference_in_changes_between_members_as_percent_of_their_mean_size": 20.6}, "RPBE against r²SCAN+rVV10": {"on_each_member's_sign": {"agree": 0, "disagree": 2}, "on_each_pair's_order": {"agree": 0, "disagree": 1}, "mean_difference": 1.03, "mean_absolute_difference_as_percent_of_the_mean_size": 228.9, "mean_absolute_difference_in_changes_between_members_as_percent_of_their_mean_size": 152.9}}}, {"quantity": "the adsorption energy, in eV", "methods_and_checks": [{"for": ["H₂O"], "about": "Plane-wave PAW DFT on slabs in VASP 6.6.1, with no zero-point terms. A learned potential proposed the structures, r²SCAN+rVV10 converged them, and any other method is a single point on those. Where 17 saddles from the same search were set against experiments, mostly for small molecules on silicon and metals, r²SCAN+rVV10's energy from the gas was off by 0.38 eV on average (70% of their mean size), and too low in 16. Against seven measured activation energies of eliminations from silanes, halodisilanes and germanes in the gas, r²SCAN+rVV10 with zero-point terms was off by 0.18 eV on average (8%), and missed our mark on the changes between like reactions (0.28 eV off, or about 100% of their mean size). On those molecules ωB97M-V (7%) and CCSD(T) (5%) met our marks. The highest step of one atom's removal didn't predict the measured activation energies of eight whole etches of Si and SiO₂, and missed our mark. Three of those, all by halogens or their atoms, had a stage for which no path to a stable product was found, and the other five were off by 0.8 eV on average (about 80%). These checks, and any counts of repeated searches, are from calculations in our DFT code, another code. The quickest 26 of 28 steps that were searched afresh in both codes had the same sort of outcome, though in one a search found only a part of the path. Their r²SCAN+rVV10 barriers and other energies differed by a mean 0.018 eV (under 2%), and by at most 0.05 eV but for two reaction energies (0.13 and 0.28 eV), whose searches probably found different products. The other 2 weren't compared. RPBE has no dispersion term, so can put a state that dispersion binds, as it does a large adsorbed molecule, far too high. The methods' agreement is therefore also counted without it."}, {"for": ["none"], "about": "Plane-wave PAW DFT on slabs in VASP 6.6.1, with no zero-point terms. A learned potential proposed the structures, r²SCAN+rVV10 converged them, and any other method is a single point on those. Where 17 saddles from the same search were set against experiments, mostly for small molecules on silicon and metals, r²SCAN+rVV10's energy from the gas was off by 0.38 eV on average (70% of their mean size), and too low in 16. Against seven measured activation energies of eliminations from silanes, halodisilanes and germanes in the gas, r²SCAN+rVV10 with zero-point terms was off by 0.18 eV on average (8%), and missed our mark on the changes between like reactions (0.28 eV off, or about 100% of their mean size). On those molecules ωB97M-V (7%) and CCSD(T) (5%) met our marks. The highest step of one atom's removal didn't predict the measured activation energies of eight whole etches of Si and SiO₂, and missed our mark. Three of those, all by halogens or their atoms, had a stage for which no path to a stable product was found, and the other five were off by 0.8 eV on average (about 80%). These checks, and any counts of repeated searches, are from calculations in our DFT code, another code. The quickest 26 of 28 steps that were searched afresh in both codes had the same sort of outcome, though in one a search found only a part of the path. Their r²SCAN+rVV10 barriers and other energies differed by a mean 0.018 eV (under 2%), and by at most 0.05 eV but for two reaction energies (0.13 and 0.28 eV), whose searches probably found different products. The other 2 weren't compared. RPBE has no dispersion term, so can put a state that dispersion binds, as it does a large adsorbed molecule, far too high. The methods' agreement is therefore also counted without it. A value “on a cluster” is a hybrid's on the slab, corrected to the named method on a cluster that is cut from it, and so isn't independent of that hybrid's."}], "members": [{"member": "H₂O", "note": "Its own record lists a doubt. The bond may stay as a dative one, so this is an addition across it.", "r²SCAN+rVV10": -1.53, "HSE06-D3(BJ)": -1.39, "rev-vdW-DF2": -1.39, "RPBE": -0.68}, {"member": "none", "note": "Its own record lists a doubt. The bond may stay as a dative one, so this is an addition across it.", "r²SCAN+rVV10": -0.75, "CCSD(T) on a cluster": -0.68, "HSE06-D3(BJ)": -0.68, "rev-vdW-DF2": -0.7, "RPBE": -0.41, "ωB97M-V on a cluster": -0.7}], "agreement": {"margin": 0.03, "all methods but RPBE and CCSD(T) on a cluster and ωB97M-V on a cluster": {"on_each_member's_sign": {"agree": 2, "disagree": 0}, "on_each_pair's_order": {"agree": 1, "disagree": 0}}, "all methods": {"on_each_member's_sign": {"agree": 2, "disagree": 0}, "on_each_pair's_order": {"agree": 1, "disagree": 0}}, "HSE06-D3(BJ) against r²SCAN+rVV10": {"on_each_member's_sign": {"agree": 2, "disagree": 0}, "on_each_pair's_order": {"agree": 1, "disagree": 0}, "mean_difference": 0.105, "mean_absolute_difference_as_percent_of_the_mean_size": 9.2, "mean_absolute_difference_in_changes_between_members_as_percent_of_their_mean_size": 9.0}, "rev-vdW-DF2 against r²SCAN+rVV10": {"on_each_member's_sign": {"agree": 2, "disagree": 0}, "on_each_pair's_order": {"agree": 1, "disagree": 0}, "mean_difference": 0.095, "mean_absolute_difference_as_percent_of_the_mean_size": 8.3, "mean_absolute_difference_in_changes_between_members_as_percent_of_their_mean_size": 11.5}, "RPBE against r²SCAN+rVV10": {"on_each_member's_sign": {"agree": 2, "disagree": 0}, "on_each_pair's_order": {"agree": 1, "disagree": 0}, "mean_difference": 0.595, "mean_absolute_difference_as_percent_of_the_mean_size": 52.2, "mean_absolute_difference_in_changes_between_members_as_percent_of_their_mean_size": 65.4}}}, {"quantity": "the reaction energy, in eV", "methods_and_checks": [{"for": ["H₂O"], "about": "Plane-wave PAW DFT on slabs in VASP 6.6.1, with no zero-point terms. A learned potential proposed the structures, r²SCAN+rVV10 converged them, and any other method is a single point on those. Where 17 saddles from the same search were set against experiments, mostly for small molecules on silicon and metals, r²SCAN+rVV10's energy from the gas was off by 0.38 eV on average (70% of their mean size), and too low in 16. Against seven measured activation energies of eliminations from silanes, halodisilanes and germanes in the gas, r²SCAN+rVV10 with zero-point terms was off by 0.18 eV on average (8%), and missed our mark on the changes between like reactions (0.28 eV off, or about 100% of their mean size). On those molecules ωB97M-V (7%) and CCSD(T) (5%) met our marks. The highest step of one atom's removal didn't predict the measured activation energies of eight whole etches of Si and SiO₂, and missed our mark. Three of those, all by halogens or their atoms, had a stage for which no path to a stable product was found, and the other five were off by 0.8 eV on average (about 80%). These checks, and any counts of repeated searches, are from calculations in our DFT code, another code. The quickest 26 of 28 steps that were searched afresh in both codes had the same sort of outcome, though in one a search found only a part of the path. Their r²SCAN+rVV10 barriers and other energies differed by a mean 0.018 eV (under 2%), and by at most 0.05 eV but for two reaction energies (0.13 and 0.28 eV), whose searches probably found different products. The other 2 weren't compared. RPBE has no dispersion term, so can put a state that dispersion binds, as it does a large adsorbed molecule, far too high. The methods' agreement is therefore also counted without it. A relay comes back unchanged, so it can't change this energy. Any differences here only show which forms of the surface and the product each case's search found."}, {"for": ["none"], "about": "Plane-wave PAW DFT on slabs in VASP 6.6.1, with no zero-point terms. A learned potential proposed the structures, r²SCAN+rVV10 converged them, and any other method is a single point on those. Where 17 saddles from the same search were set against experiments, mostly for small molecules on silicon and metals, r²SCAN+rVV10's energy from the gas was off by 0.38 eV on average (70% of their mean size), and too low in 16. Against seven measured activation energies of eliminations from silanes, halodisilanes and germanes in the gas, r²SCAN+rVV10 with zero-point terms was off by 0.18 eV on average (8%), and missed our mark on the changes between like reactions (0.28 eV off, or about 100% of their mean size). On those molecules ωB97M-V (7%) and CCSD(T) (5%) met our marks. The highest step of one atom's removal didn't predict the measured activation energies of eight whole etches of Si and SiO₂, and missed our mark. Three of those, all by halogens or their atoms, had a stage for which no path to a stable product was found, and the other five were off by 0.8 eV on average (about 80%). These checks, and any counts of repeated searches, are from calculations in our DFT code, another code. The quickest 26 of 28 steps that were searched afresh in both codes had the same sort of outcome, though in one a search found only a part of the path. Their r²SCAN+rVV10 barriers and other energies differed by a mean 0.018 eV (under 2%), and by at most 0.05 eV but for two reaction energies (0.13 and 0.28 eV), whose searches probably found different products. The other 2 weren't compared. RPBE has no dispersion term, so can put a state that dispersion binds, as it does a large adsorbed molecule, far too high. The methods' agreement is therefore also counted without it. A value “on a cluster” is a hybrid's on the slab, corrected to the named method on a cluster that is cut from it, and so isn't independent of that hybrid's. A relay comes back unchanged, so it can't change this energy. Any differences here only show which forms of the surface and the product each case's search found."}], "members": [{"member": "H₂O", "note": "Its own record lists a doubt. The bond may stay as a dative one, so this is an addition across it.", "r²SCAN+rVV10": -1.05, "HSE06-D3(BJ)": -0.85, "rev-vdW-DF2": -0.88, "RPBE": -0.35}, {"member": "none", "note": "Its own record lists a doubt. The bond may stay as a dative one, so this is an addition across it.", "r²SCAN+rVV10": -1.05, "CCSD(T) on a cluster": -0.84, "HSE06-D3(BJ)": -0.85, "rev-vdW-DF2": -0.88, "RPBE": -0.35, "ωB97M-V on a cluster": -0.92}], "agreement": {"margin": 0.03, "all methods but RPBE and CCSD(T) on a cluster and ωB97M-V on a cluster": {"on_each_member's_sign": {"agree": 2, "disagree": 0}, "on_each_pair's_order": {"agree": 0, "disagree": 0, "too_close_to_tell": 1}}, "all methods": {"on_each_member's_sign": {"agree": 2, "disagree": 0}, "on_each_pair's_order": {"agree": 0, "disagree": 0, "too_close_to_tell": 1}}, "HSE06-D3(BJ) against r²SCAN+rVV10": {"on_each_member's_sign": {"agree": 2, "disagree": 0}, "on_each_pair's_order": {"agree": 0, "disagree": 0, "too_close_to_tell": 1}, "mean_difference": 0.2, "mean_absolute_difference_as_percent_of_the_mean_size": 19.0, "mean_absolute_difference_in_changes_between_members_as_percent_of_their_mean_size": null}, "rev-vdW-DF2 against r²SCAN+rVV10": {"on_each_member's_sign": {"agree": 2, "disagree": 0}, "on_each_pair's_order": {"agree": 0, "disagree": 0, "too_close_to_tell": 1}, "mean_difference": 0.17, "mean_absolute_difference_as_percent_of_the_mean_size": 16.2, "mean_absolute_difference_in_changes_between_members_as_percent_of_their_mean_size": null}, "RPBE against r²SCAN+rVV10": {"on_each_member's_sign": {"agree": 2, "disagree": 0}, "on_each_pair's_order": {"agree": 0, "disagree": 0, "too_close_to_tell": 1}, "mean_difference": 0.7, "mean_absolute_difference_as_percent_of_the_mean_size": 66.7, "mean_absolute_difference_in_changes_between_members_as_percent_of_their_mean_size": null}}}]}